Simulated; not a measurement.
{"formula": "Ba2SrPuO6", "space_group": "P2_1/c", "property": "refractive index and optical absorption", "method": {"name": "r²SCAN by independent particles, moved to HSE06's gap, without excitons, local fields, phonons or spin–orbit coupling", "program": "dft", "known_error": "We have no test on magnets, and in our tests on 54 other crystals with direct gaps over 1.2 eV, it missed the refractive index measured below the gap by 3% on average."}, "notes": ["Spin–orbit coupling, which is left out, splits a partly filled f shell, and may change the gap and this spectrum markedly.", "The onsets share the error of HSE06's gap. We have no test on such magnets, and in our tests on four magnetic dioxides of actinides HSE06 missed the measured gap by 0.3 eV on average.", "The remaining notes are on the crystal's structure and ground state.", "A partly filled 5f shell has several states in r²SCAN, and a calculation can end in one that is up to 0.1 eV per atom above the lowest, with another gap and another ranking of the magnetic orders.", "r²SCAN puts the filled 5f levels of plutonium too high and the empty ones too low, so the real gap may be much wider than r²SCAN's, as it was by 1.5 to 2 eV in our tests of three dioxides.", "With spin–orbit coupling a gap in r²SCAN is usually too narrow, so it needn't be nearer the real one than the gap without.", "r²SCAN can choose the wrong magnetic order, or give one to a crystal that really has none."], "caution": "Some of these results are doubtful; see the notes after them.", "structure": {"cell": {"a": 6.227, "b": 6.258, "c": 10.734, "beta": 124.92}, "sites": [["Ba", "4e", 0.2558, 0.0329, 0.7497], ["Sr", "2a", 0, 0, 0], ["Pu", "2d", 0.5, 0, 0.5], ["O", "4e", 0.1885, 0.0285, 0.273], ["O", "4e", 0.2745, 0.6892, 0.0389], ["O", "4e", 0.3598, 0.2345, 0.0491]], "relaxed_in": "r²SCAN", "starting_structure": "a calculated one from the Alexandria database"}, "values": {"refractive_index_at_long_wavelengths": 1.98, "electronic_permittivity": 3.92, "refractive_index_at_589_nm": 2.03, "refractive_index_at_589_nm_by_polarisation": {"nearly perpendicular to the bc plane": 2.01, "along b": 2.04, "at 8° from c": 2.04}, "birefringence_at_long_wavelengths": 0.024, "birefringence_at_589_nm": 0.03, "abbe_number": 27, "onset_of_direct_absorption_at_1_per_μm_eV": 3.71, "onset_above_band_gap_eV": 0.89, "onset_of_direct_absorption_at_10_per_μm_eV": 4.3, "direct_absorption_at_589_nm_per_μm": 0, "efficiency_of_an_ideal_solar_cell_0.5_μm_thick_by_direct_absorption_percent": 1.7}, "ground_state": {"method": "r²SCAN", "program": "dft", "energy_above_hull_meV_per_atom": 0, "magnetic_order": "antiferromagnetic", "kind_of_order_is_decided_in_this_method": false}, "notes_on_the_results": {"notes": ["Every transition is moved up by 1.92 eV, which makes the least direct gap 2.83 eV, as in HSE06. That is also its band gap, to within 0.02 eV.", "The transition across r²SCAN's least direct gap is forbidden or nearly so: its Kane energy 2|p|²/m is under 0.01 eV. No transition at that point up to 3.0 eV higher has a mean Kane energy of 1 eV.", "Direct absorption that is under 1 per μm, but can still matter in a thick piece, begins at the least direct gap of 2.83 eV.", "Some polarisation reaches 1 per μm at 2.92 eV, but from 3.07 to 3.66 eV none does, and only at 4.28 eV do they all. The first polarisation lies at 8° from c and the last at 15° from a, 78° apart. In between, the strongest absorption falls back to 0.00 per μm, at 3.23 eV.", "Up to 10 eV, the mean ε₂, smoothed by 0.1 eV, has peaks of 2.1 at 5.4 eV, 4.4 at 6.7 eV, 5.0 at 7.5 eV and 4.2 at 9.0 eV.", "Sunlight (AM1.5G) offers 2.9 mA/cm² above the band gap of 2.82 eV, of which a film 500 nm thick on a mirror, with no reflection at its front, absorbs 0.8. With only the radiative loss of a perfect absorber with that gap, a film's efficiency would be 1.7%. That is as uncertain as the absorption near the edge.", "The shift exceeds the gap that it corrects, so the strength of the absorption near the edge is uncertain. Where that absorption is strong, the index is uncertain too, even at long wavelengths. In a magnet one shift for all transitions is crude, and those within an ion's own shell, which colour many such crystals, are missing. With Pu, spin–orbit coupling could lower the edge by anything from almost nothing to about 1.2 eV, and no value from this spectrum is corrected for that. If p, d or f levels of Pu form a band edge, spin–orbit coupling mixes them, which can brighten a weak or forbidden transition, though not one that parity forbids, and can shrink the spread between polarisations. r²SCAN misplaces the f levels of Pu, so the transitions from or to them are unreliable.", "A weaker band lies below the main absorption, and the onset at 1 per μm may be either's.", "The remaining notes are on the crystal's structure and ground state.", "The ground state's moments on plutonium are the spins alone, without the orbital moments that spin–orbit coupling brings. The real moments on plutonium, and their order, may be quite different, or they may vanish.", "The magnetic order is undecided, since the lowest states are too close to rank with confidence.", "The gap depends on the order: in r²SCAN and on the same k-points, another state, with a net moment of 2.0 μB per formula unit, has a gap that is 0.07 eV narrower.", "The ground state's band edges weren't searched for again with spin–orbit coupling, so its gap with that may be too wide."]}, "run_times": {"this_property": ["HSE06 single point with band energies, 2 runs (40 atoms, 12 k-points, bands at 7 k-points, spin-polarised): 18 to 30 min each on 32 vCPUs (Intel Xeon).", "PBEsol+U single point, 2 runs (40 atoms, 9 k-points, spin-polarised): 55 to 71 s each on 4 vCPUs (Intel Xeon).", "PBEsol+U search for the lowest filling of the orbitals (40 atoms, 9 k-points, spin-polarised, light settings): 10 min on 4 vCPUs (Intel Xeon).", "r²SCAN single point with independent-particle optics, 2 runs (40 atoms, 54 k-points, spin-polarised): 2.1 min (1 k-point for the optics, 162 empty bands) and 2.1 h (245 empty bands, k·p interpolation between the k-points) on 16 vCPUs (Intel Xeon).", "Together these used 60 vCPU-hours."]}}